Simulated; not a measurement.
{"formula": "La3Rh2In3", "space_group": "C2/m", "property": "Bader charges", "method": {"name": "r²SCAN, with Bader's analysis of the density", "program": "our DFT code", "known_error": "In our tests on over 100 crystals, our DFT code's and VASP's mean charges of an element differed by 0.01 e in the median, and by about 0.3 e at most, in perchlorates, where our DFT code's match a calculation with all the electrons."}, "notes": ["Sites are numbered by element in the order of the structure's list, and are given only where an element's atoms differ by 0.05 e or more.", "A Bader charge is not an oxidation state: in a salt it's usually smaller, and in an alloy it also counts how the atoms share the space.", "Our own script averages the atoms' charges, and gives any maximum of the density on a bond between two like atoms of a non-metal or metalloid to those atoms.", "Electrons between the atoms, as in an electride, count as an atom's unless the density has a maximum there."], "values": {"mean_charges_e": {"La": 1.31, "Rh": -1.17, "In": -0.53}, "charges_of_unlike_sites_e": {"In1": -1.08, "In2": -0.25}, "mean_basin_volumes_Å3": {"La": 24.4, "Rh": 23.3, "In": 29.8}}, "structure": {"cell": {"a": 16.861, "b": 4.851, "c": 5.175, "beta": 99.12}, "sites": [["La", "2a", 0, 0, 0], ["La", "4i", 0.1671, 0, 0.577], ["Rh", "4i", 0.2105, 0, 0.1069], ["In", "2d", 0, 0.5, 0.5], ["In", "4i", 0.3626, 0, 0.9492]], "relaxed_in": "r²SCAN", "starting_structure": "a calculated one from the Open Quantum Materials Database"}, "ground_state": {"method": "r²SCAN", "program": "our DFT code", "energy_above_hull_meV_per_atom": 0, "magnetic_order": "none"}, "run_times": {"this_property": ["Our DFT code, r²SCAN single point with Bader charges (8 atoms, 420 k-points): 15 s on 16 vCPUs (AMD EPYC)."]}}